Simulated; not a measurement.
{"material": "amorphous SiO₂/largely crystalline HfO₂ with an oxide layer of 50% Ce and 50% Sc", "family": "dipole layers between amorphous silica and largely crystalline hafnia", "design": {"dopant": "Sc", "codopant": "Ce", "share": 50}, "added_cations_1e14_per_cm2": {"Ce": 3.63, "Sc": 3.63}, "method": "Learned potentials made this structure. NEP89 quenched the two films, and PET-MAD relaxed them, and then, with every mass set to 25 u, melted the middle of the stack at 5000 K, held it at 3200 K for 4.5 ps, cooled it to 1400 K in 9 ps and then to 100 K, and relaxed it. r²SCAN at 500 eV (PAW, Γ point, dipole correction) then relaxed it for up to 12 steps, towards 0.12 eV/Å. Atoms tagged 0 stayed where the potentials put them, and those tagged 2 moved as one body. The undoped stacks' and crystalline oxides' values were calculated beforehand in the DFT code, with the same PAW files. A threshold shift is the vacuum step of a blank, which is the same stack with a layer of HfO₂, less this stack's.", "check_against_measurements": "This method missed its check: for six elements, differences between mean shifts were 0.32 V off, where 0.25 was allowed and predicting no change gives 0.44. That supports a large change's direction, and not its size. The other quantities are unchecked. No measured shift was compared for Ce. Measured with Sc alone, in other stacks: −0.05 V for a whole film of its oxide, with fixed charge taken out (Adachi et al., ECS Transactions 11(4), 157, 2007).", "limits": "There is no silicon channel, gate metal or fixed charge, and the layer was put at the interface by hand. The potentials have no explicit long-range electrostatics. PET-MAD's energies favour large dipoles more than r²SCAN's do, so it probably exaggerates differences between layers. The slab's free faces can set its gap. The melt's height is fixed by an assumed volume for each oxide, which the added thickness mostly repeats.", "note": "This is one small glass. Its step scatters from glass to glass by 0.6 to 1.2 V, depending on the layer, so only the mean of many is a prediction. A state's shares are as the DFT code divides it among the atoms, and another division would give other shares.", "zero_of_the_shifts": "The blank only adds HfO₂ to HfO₂, which should shift nothing, yet its vacuum step lies 0.26 ± 0.05 V from that of the stack with no layer, for an unknown cause. So the zero of these shifts is unsure by about that much, and those from the blank were mostly more negative than the measured ones.", "threshold_shift_of_all_cells_V": {"mean": -0.417, "standard_error": 0.062, "cells": 126, "mean_from_the_stack_with_no_layer": -0.152}, "r2SCAN": {"vacuum_step_hafnia_less_silica_eV": -1.557, "slab_gap_eV": 1.559, "highest_filled_state_shares": {"O": 0.95, "Si": 0.0, "Hf": 0.05, "Sc": 0.0, "Ce": 0.0}, "lowest_empty_state_shares": {"O": 0.04, "Si": 0.0, "Hf": 0.0, "Sc": 0.0, "Ce": 0.96}, "threshold_shift_V": -0.036, "largest_force_left_eV_per_angstrom": 0.189, "dopants": {"Ce": {"effective_coordination_number": 4.93, "oxygen_bond_angstrom": 2.223, "share_of_its_oxygens_on_Si": 0.2, "share_of_its_oxygens_on_Hf": 0.75}, "Sc": {"effective_coordination_number": 4.48, "oxygen_bond_angstrom": 2.062, "share_of_its_oxygens_on_Si": 0.47, "share_of_its_oxygens_on_Hf": 0.33}}, "Si_O_Si_bridges": 42, "oxygens_on_one_Si": 12, "O_O_bonds": 0}, "structure_from_the_learned_potentials": {"cell_angstrom": [10.5, 10.5, 29.0], "elements": "O O O Si O Si O Si O O O Si Si O Si O Si O O Si O O O Si Si O O O Si Si O Si O Si O Si O Si O Si O O Si O Si O O O O Si O O O O O O O O O O Si O Si O Si O O O O O Si O O O O O Hf O Hf Hf Hf Hf O O O O Hf O O Hf O O Hf O O Hf O O Hf O O O Hf O O O O Hf O Hf Hf O O O Hf O Hf O Hf O Hf O O Hf O O O O O O O O O O Hf Hf O Hf O Hf O O Hf O O O O O Sc Ce O O Sc O Sc Ce O Ce O O O Ce O O O Sc", "tags": "0001011001011100000101101101110001101010100110110100101011000011010100011111211122112121222222122211211121212212221112121112222121121121221221121111111111111111111111", "positions_angstrom": [[5.747, 2.725, 7.619], [1.735, 3.892, 5.65], [0.318, 4.396, 7.797], [6.138, 3.185, 9.148], [6.294, 5.914, 7.479], [3.301, 3.534, 10.535], [2.338, 4.0, 9.324], [0.259, 4.372, 6.169], [9.318, 0.576, 5.388], [6.367, 5.137, 12.413], [5.131, 6.697, 5.383], [9.776, 9.739, 10.712], [1.014, 4.899, 9.182], [10.397, 3.902, 13.002], [8.843, 1.992, 6.049], [10.344, 5.91, 5.766], [7.461, 5.685, 8.581], [9.013, 8.357, 6.028], [1.593, 8.544, 7.752], [6.871, 9.104, 10.961], [6.5, 4.325, 5.428], [5.676, 9.045, 9.822], [9.541, 1.749, 14.363], [5.953, 2.95, 6.03], [1.56, 8.042, 9.259], [6.678, 7.856, 11.984], [3.918, 0.04, 8.615], [0.434, 8.723, 10.159], [1.598, 4.912, 17.634], [4.292, 8.971, 8.989], [9.634, 3.344, 5.559], [9.035, 6.769, 6.23], [1.346, 0.962, 8.421], [0.95, 4.829, 12.085], [2.504, 4.28, 11.813], [6.416, 5.857, 5.85], [2.474, 5.065, 16.235], [2.049, 9.017, 6.27], [6.598, 1.967, 10.106], [10.226, 0.905, 8.452], [6.946, 6.316, 9.988], [4.352, 7.884, 7.722], [3.193, 3.701, 6.378], [1.438, 6.456, 9.136], [6.115, 6.394, 11.43], [0.735, 9.336, 5.412], [9.06, 6.9, 15.265], [4.514, 6.611, 11.342], [9.304, 1.963, 7.618], [6.951, 1.631, 11.656], [8.743, 6.346, 7.803], [9.842, 10.011, 7.725], [3.321, 1.987, 10.991], [4.4, 3.028, 5.465], [8.358, 9.044, 10.322], [3.531, 5.275, 6.859], [4.837, 3.864, 9.929], [0.208, 4.78, 10.598], [7.236, 1.981, 5.714], [2.794, 10.474, 6.377], [9.833, 9.723, 6.125], [7.792, 6.409, 5.275], [9.087, 2.972, 13.376], [8.379, 2.316, 12.047], [3.943, 6.858, 6.485], [9.81, 0.714, 9.986], [7.516, 4.09, 8.898], [0.36, 5.958, 17.418], [2.828, 7.73, 5.672], [3.059, 2.506, 7.5], [2.815, 0.906, 7.73], [3.017, 8.442, 9.942], [4.592, 5.46, 17.725], [0.376, 8.487, 18.098], [8.878, 10.372, 16.516], [3.074, 0.22, 16.401], [0.575, 5.66, 23.295], [5.76, 7.978, 16.219], [5.886, 3.976, 14.003], [0.628, 2.232, 19.48], [2.326, 8.325, 22.19], [7.574, 5.661, 23.295], [7.311, 10.289, 19.042], [7.696, 7.916, 17.893], [7.575, 6.913, 21.711], [6.058, 0.147, 16.557], [9.324, 8.324, 22.193], [5.864, 2.578, 19.927], [7.572, 4.189, 21.907], [5.821, 3.073, 22.197], [0.573, 9.44, 21.907], [9.323, 4.513, 23.722], [7.576, 0.409, 23.301], [7.572, 1.662, 21.719], [3.599, 9.634, 12.839], [0.574, 0.408, 23.301], [5.829, 9.762, 23.722], [2.324, 4.511, 23.724], [3.897, 1.646, 19.618], [2.014, 0.744, 19.158], [7.577, 9.442, 21.904], [5.849, 7.924, 19.947], [7.611, 6.531, 19.569], [7.359, 5.37, 17.662], [5.819, 1.705, 23.673], [0.903, 9.002, 14.55], [2.322, 6.953, 23.662], [7.308, 6.655, 16.158], [5.824, 6.956, 23.664], [4.073, 5.661, 23.293], [5.902, 3.913, 18.105], [4.071, 4.188, 21.904], [9.322, 9.76, 23.725], [9.326, 1.703, 23.673], [0.414, 6.88, 19.472], [9.25, 8.2, 20.056], [4.088, 6.698, 16.143], [2.321, 1.701, 23.675], [9.13, 9.482, 18.304], [5.821, 4.515, 23.719], [5.873, 9.189, 18.01], [5.759, 3.077, 15.992], [5.759, 5.669, 15.167], [2.322, 3.07, 22.2], [0.574, 6.912, 21.709], [4.074, 6.913, 21.709], [2.326, 9.759, 23.72], [4.118, 2.755, 17.978], [9.326, 6.954, 23.667], [5.842, 2.123, 12.753], [2.315, 8.014, 20.036], [0.574, 1.661, 21.718], [3.454, 7.333, 14.249], [4.168, 7.884, 18.056], [9.322, 3.073, 22.198], [4.22, 6.514, 19.55], [4.071, 1.662, 21.717], [5.827, 8.325, 22.19], [2.392, 2.972, 20.182], [4.076, 0.408, 23.3], [4.079, 9.441, 21.906], [9.323, 2.951, 20.129], [7.829, 1.642, 19.624], [0.574, 4.188, 21.907], [9.37, 5.682, 19.716], [6.835, 0.009, 11.783], [5.911, 5.301, 19.817], [7.543, 2.562, 17.888], [3.199, 7.618, 12.316], [0.646, 6.948, 15.222], [10.052, 10.025, 12.248], [2.42, 7.971, 16.354], [0.285, 0.267, 13.846], [1.188, 6.271, 12.812], [3.752, 1.227, 12.705], [2.451, 9.369, 18.193], [1.127, 3.352, 17.821], [7.528, 1.414, 15.964], [4.472, 10.351, 18.955], [7.884, 3.615, 14.286], [3.974, 3.045, 14.088], [3.33, 2.376, 15.939], [2.217, 5.608, 19.027], [2.187, 0.987, 14.054], [9.733, 0.717, 19.116], [2.865, 9.438, 14.77]]}, "structure_after_r2SCAN": {"cell_angstrom": [10.5, 10.5, 29.0], "elements": "O O O Si O Si O Si O O O Si Si O Si O Si O O Si O O O Si Si O O O Si Si O Si O Si O Si O Si O Si O O Si O Si O O O O Si O O O O O O O O O O Si O Si O Si O O O O O Si O O O O O Hf O Hf Hf Hf Hf O O O O Hf O O Hf O O Hf O O Hf O O Hf O O O Hf O O O O Hf O Hf Hf O O O Hf O Hf O Hf O Hf O O Hf O O O O O O O O O O Hf Hf O Hf O Hf O O Hf O O O O O Sc Ce O O Sc O Sc Ce O Ce O O O Ce O O O Sc", "tags": "0001011001011100000101101101110001101010100110110100101011000011010100011111211122112121222222122211211121212212221112121112222121121121221221121111111111111111111111", "positions_angstrom": [[5.747, 2.725, 7.619], [1.735, 3.892, 5.65], [0.318, 4.396, 7.797], [6.192, 3.147, 9.119], [6.294, 5.914, 7.479], [3.386, 3.51, 10.414], [2.467, 4.121, 9.236], [0.259, 4.372, 6.169], [9.318, 0.576, 5.388], [6.422, 5.09, 12.223], [5.131, 6.697, 5.383], [9.791, 9.72, 10.764], [1.082, 4.921, 9.119], [10.587, 3.944, 12.913], [8.843, 1.992, 6.049], [10.344, 5.91, 5.766], [7.461, 5.685, 8.581], [9.013, 8.357, 6.028], [1.593, 8.544, 7.752], [6.927, 9.065, 10.903], [6.5, 4.325, 5.428], [5.727, 9.054, 9.766], [9.757, 1.801, 14.144], [5.953, 2.95, 6.03], [1.566, 8.074, 9.263], [6.642, 7.85, 11.947], [3.918, 0.04, 8.615], [0.515, 8.761, 10.242], [2.044, 4.868, 17.258], [4.325, 8.982, 8.963], [9.634, 3.344, 5.559], [9.035, 6.769, 6.23], [1.346, 0.962, 8.421], [1.117, 4.792, 11.945], [2.632, 4.181, 11.739], [6.416, 5.857, 5.85], [2.876, 5.054, 15.851], [2.049, 9.017, 6.27], [6.701, 1.876, 9.97], [10.226, 0.905, 8.452], [7.039, 6.386, 9.951], [4.352, 7.884, 7.722], [3.193, 3.701, 6.378], [1.418, 6.493, 9.141], [6.146, 6.39, 11.329], [0.735, 9.336, 5.412], [9.474, 6.811, 14.88], [4.562, 6.548, 11.096], [9.304, 1.963, 7.618], [7.107, 1.583, 11.506], [8.743, 6.346, 7.803], [9.842, 10.011, 7.725], [3.348, 1.942, 10.78], [4.4, 3.028, 5.465], [8.425, 8.952, 10.294], [3.531, 5.275, 6.859], [4.933, 3.832, 9.919], [0.301, 4.703, 10.524], [7.236, 1.981, 5.714], [2.794, 10.474, 6.377], [9.833, 9.723, 6.125], [7.792, 6.409, 5.275], [9.282, 2.985, 13.142], [8.537, 2.303, 11.854], [3.943, 6.858, 6.485], [9.828, 0.675, 9.993], [7.516, 4.09, 8.898], [0.772, 5.869, 17.076], [2.828, 7.73, 5.672], [3.059, 2.506, 7.5], [2.815, 0.906, 7.73], [3.049, 8.444, 9.915], [4.995, 5.382, 17.36], [0.851, 8.428, 17.692], [9.613, 10.223, 15.87], [3.657, 0.102, 16.045], [1.065, 5.604, 22.859], [6.188, 7.929, 15.821], [6.051, 3.877, 13.77], [1.104, 2.157, 19.07], [2.816, 8.269, 21.755], [8.064, 5.605, 22.859], [7.835, 10.253, 18.514], [8.182, 7.866, 17.421], [8.066, 6.857, 21.276], [6.601, 0.03, 16.13], [9.814, 8.268, 21.758], [6.343, 2.512, 19.491], [8.063, 4.133, 21.472], [6.312, 3.017, 21.761], [1.064, 9.383, 21.472], [9.813, 4.457, 23.287], [8.066, 0.352, 22.865], [8.062, 1.606, 21.284], [3.787, 9.692, 12.566], [1.065, 0.352, 22.866], [6.319, 9.705, 23.287], [2.814, 4.455, 23.289], [4.387, 1.577, 19.196], [2.511, 0.757, 18.58], [8.067, 9.386, 21.468], [6.356, 7.879, 19.507], [8.07, 6.485, 19.138], [7.769, 5.331, 17.258], [6.309, 1.649, 23.238], [1.27, 8.778, 14.13], [2.813, 6.897, 23.227], [7.714, 6.58, 15.739], [6.314, 6.9, 23.229], [4.563, 5.605, 22.857], [6.324, 3.853, 17.708], [4.561, 4.132, 21.469], [9.812, 9.704, 23.29], [9.816, 1.647, 23.238], [0.837, 6.835, 19.081], [9.719, 8.159, 19.602], [4.509, 6.667, 15.788], [2.812, 1.645, 23.24], [9.624, 9.435, 17.745], [6.312, 4.459, 23.283], [6.344, 9.104, 17.604], [6.172, 2.972, 15.684], [6.078, 5.602, 14.876], [2.812, 3.014, 21.764], [1.064, 6.856, 21.274], [4.565, 6.857, 21.274], [2.817, 9.703, 23.285], [4.531, 2.704, 17.586], [9.817, 6.898, 23.231], [5.996, 2.102, 12.575], [2.795, 7.939, 19.628], [1.064, 1.605, 21.282], [3.775, 7.28, 13.919], [4.63, 7.806, 17.666], [9.812, 3.017, 21.763], [4.68, 6.436, 19.152], [4.561, 1.606, 21.282], [6.317, 8.269, 21.755], [2.865, 2.901, 19.755], [4.567, 0.352, 22.865], [4.569, 9.385, 21.471], [9.807, 2.879, 19.696], [8.321, 1.579, 19.191], [1.064, 4.132, 21.472], [9.814, 5.625, 19.336], [6.981, -0.021, 11.703], [6.371, 5.247, 19.432], [8.023, 2.558, 17.49], [3.296, 7.611, 12.054], [1.072, 6.806, 14.883], [9.949, 9.995, 12.325], [2.81, 7.931, 16.018], [0.226, 0.015, 14.037], [1.42, 6.264, 12.572], [3.778, 1.229, 12.524], [2.93, 9.272, 17.832], [1.617, 3.278, 17.364], [7.872, 1.459, 15.594], [4.971, 10.281, 18.568], [8.084, 3.644, 14.025], [4.115, 2.926, 13.94], [3.352, 2.23, 15.73], [2.666, 5.534, 18.645], [2.245, 0.893, 14.016], [10.218, 0.679, 18.572], [3.158, 9.4, 14.451]]}, "run_times": ["melt and quench of 2 cells with the learned potential PET-MAD, 64 runs (166 atoms): 2,159 to 4,455 s each on 4 vCPUs (AMD EPYC, Intel Xeon).", "r²SCAN relaxation, 127 runs (166 atoms): 387 to 5,953 s each on 16 vCPUs (AMD EPYC, Intel Xeon).", "HSE06 single point, 4 runs (166 atoms): 468 to 1,099 s each on 16 vCPUs (AMD EPYC, Intel Xeon)."]}